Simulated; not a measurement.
{"formula": "TlInSe2", "space_group": "I4/mcm", "property": "effective masses", "method": {"name": "r²SCAN+rVV10 without spin–orbit coupling or phonons, as the bare bands' conductivity masses, averaged over each edge's carriers at 300 K", "program": "The DFT code and BoltzTraP2 26.3.1", "known_error": "Without spin–orbit coupling, masses in compounds of Tl, Pb, Bi, Po or At can be far off, and in our tests on two lead chalcogenides were about four times the measured ones or more."}, "notes": ["A carrier's mass is the harmonic mean over directions.", "The distance to the next band is the least at one k-point, among the states within 0.1 eV of the edge.", "Spin–orbit coupling on its heavy atoms can change the masses markedly.", "Coordinates of k are in the reciprocal axes of the conventional cell.", "The remaining notes are on the crystal's structure and ground state.", "Without spin–orbit coupling, a narrow gap in r²SCAN+rVV10 of a compound of Sb, Te, Hg or Tl can be too wide as well as too narrow.", "With spin–orbit coupling a gap in r²SCAN+rVV10 is usually too narrow, so it needn't be nearer the real one than the gap without."], "structure": {"cell": {"a": 8.06, "c": 6.858}, "sites": [["Tl", "4a", 0, 0, 0.25], ["In", "4b", 0, 0.5, 0.25], ["Se", "8h", 0.1736, 0.6736, 0]], "relaxed_in": "r²SCAN+rVV10", "starting_structure": "a measured one from the Crystallography Open Database"}, "values": {"electron_mass_mₑ": 0.43, "electron_masses_by_direction_mₑ": {"in the ab plane": 0.45, "along c": 0.41}, "electron_density_of_states_mass_mₑ": 0.43, "effective_density_of_conduction_states_at_300_K_per_cm3": 7e+18, "conduction_bottom_at": "zone-boundary point k = (1, 0, 0)", "distance_to_the_next_conduction_band_eV": 1.43, "hole_mass_mₑ": 0.48, "hole_masses_by_direction_mₑ": {"in the ab plane": 0.36, "along c": 1.6}, "hole_density_of_states_mass_mₑ": 0.59, "effective_density_of_valence_states_at_300_K_per_cm3": 1.1e+19, "valence_top_at": "zone-boundary point k = (1, 0, 0)", "distance_to_the_next_valence_band_eV": 0.93}, "ground_state": {"method": "r²SCAN+rVV10", "program": "dft", "energy_above_hull_meV_per_atom": 0, "magnetic_order": "none"}, "run_times": {"this_property": ["r²SCAN+rVV10 single point with band energies, 2 runs (8 atoms, 5×5×5 k-mesh): 8 s (bands at 36 k-points) and 16 s (bands at 51 k-points) on 4 vCPUs (AMD EPYC).", "r²SCAN+rVV10 single point with band energies, 4 runs (8 atoms, 5×5×5 k-mesh): from 7 s (bands at 140 k-points) to 13 s (bands at 320 k-points) on 16 vCPUs (AMD EPYC), summing to 39 s.", "BoltzTraP2, band interpolation and Boltzmann transport (8 atoms, 2 bands, 292 irreducible k-points): 10 s on 4 vCPUs (AMD EPYC).", "Together these used 13 vCPU-minutes."]}}